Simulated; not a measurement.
{"formula": "Nb3VRu", "space_group": "C2/m", "property": "relaxed structure and formation energy", "method": {"name": "r²SCAN", "program": "dft", "known_error": "On alloys and other crystals with few anions or none in our tests, it missed measured formation enthalpies by 0.05 eV per atom and volumes by 1.5% on average. Its competing phases and elements may have used any of our builds. Put on one zero, their energies agreed within 0.13 meV per atom in nine of ten, but about one magnetic run in fifty ended in another state."}, "notes": ["A learned potential took the relaxation's first steps, and DFT finished it. No distortion of lower symmetry was looked for, except any that an order of spins or orbitals brings, so the crystal may be unstable against one.", "The hull is built from a list of measured and predicted phases of these elements, in the same method. Most of those were relaxed by a learned potential and then loosely by DFT, which in a few left the potential's cell as it was.", "In our tests the cohesive energies of 22 transition metals missed by 0.4 eV per atom on average, and a compound carries its elements' errors in proportion.", "The states at the Fermi level are averaged over about 0.1 eV.", "A label such as Nb1 counts that element's sites, in the structure's order.", "The formation energy is relative to bcc Nb, bcc V and hcp Ru.", "Our list of phases has no other structure of this formula, so none was compared.", "This is the lowest state found from 14 collinear starts."], "structure": {"cell": {"a": 10.151, "b": 3.16, "c": 10.059, "beta": 90.4}, "sites": [["Nb", "4i", 0.145, 0, 0.0484], ["Nb", "4i", 0.2508, 0, 0.7499], ["Nb", "4i", 0.3551, 0, 0.4496], ["V", "4i", 0.4521, 0, 0.1529], ["Ru", "4i", 0.0491, 0, 0.3474]], "relaxed_in": "r²SCAN", "before_relaxation": {"source": "a calculated one from the Alexandria database", "space_group": "C2/m", "cell": {"a": 10.208, "b": 3.169, "c": 10.157, "beta": 90.55}, "sites": [["Nb", "4i", 0.1453, 0, 0.0482], ["Nb", "4i", 0.2491, 0, 0.75], ["Nb", "4i", 0.3553, 0, 0.4501], ["V", "4i", 0.4527, 0, 0.1525], ["Ru", "4i", 0.0502, 0, 0.3455]]}}, "values": {"formation_energy_eV_per_atom": -0.167, "energy_above_hull_meV_per_atom": 66, "cohesive_energy_eV_per_atom": 6.22, "band_gap_eV": 0.0, "states_at_fermi_level_per_eV_per_atom": 0.62, "unenhanced_sommerfeld_coefficient_mJ_per_K2_per_mol_of_atoms": 1.47, "density_g_per_cm3": 8.87, "volume_Å3_per_atom": 16.13, "magnetic_order": "none", "dimensions_of_bonding": 3, "is_polar": false, "nearest_neighbours_Å": {"V–Ru": 2.7, "Nb–Ru": 2.73, "Nb–V": 2.73}, "neighbours": {"Nb1": "5 V (2 at 2.73, 2 at 2.75 and 1 at 3.28 Å), 8 Nb at 2.78 to 3.20 Å and 1 Ru at 3.17 Å", "Nb2": "3 Ru (2 at 2.76 and 1 at 3.19 Å), 8 Nb (4 at 2.77 to 2.78 and 4 at 3.16 to 3.21 Å) and 3 V (2 at 2.78 and 1 at 3.16 Å)", "Nb3": "5 Ru (2 at 2.73, 2 at 2.75 and 1 at 3.27 Å), 8 Nb at 2.77 to 3.21 Å and 1 V at 3.15 Å", "V": "2 Ru at 2.70 Å, 9 Nb (6 at 2.73 to 2.78 and 3 at 3.15 to 3.28 Å) and 3 V (2 at 3.16 and 1 at 3.23 Å)", "Ru": "2 V at 2.70 Å, 9 Nb (6 at 2.73 to 2.76 and 3 at 3.17 to 3.27 Å) and 3 Ru (2 at 3.16 and 1 at 3.23 Å)"}, "lowest_mixture_of_other_formulas": [{"formula": "Nb3Ru", "space_group": "P4/mmm", "share_of_atoms": 0.467, "formation_energy_eV_per_atom": -0.247, "structure_is_from": "OQMD"}, {"formula": "Nb2V3Ru", "space_group": "R-3m", "share_of_atoms": 0.4, "formation_energy_eV_per_atom": -0.246, "structure_is_by_analogy": true}, {"formula": "Nb7Ru", "space_group": "I4/mmm", "share_of_atoms": 0.133, "formation_energy_eV_per_atom": -0.143, "structure_is_from": "Alexandria"}], "energy_above_that_mixture_meV_per_atom": 66}, "run_times": {"relaxation_and_ground_state": ["The learned potential PET-OMat, first guess at the structure, which DFT may not use (10 atoms): 11 s on 4 vCPUs (AMD EPYC).", "r²SCAN single point, 2 runs (10 atoms): 6 s (192 k-points, light settings) and 25 s (80 k-points, spin-polarised) on 4 vCPUs (AMD EPYC).", "r²SCAN single point, 18 runs: from 7 s (10 atoms, 192 k-points, spin-polarised, light settings) to 1.8 min (20 atoms, 320 k-points, spin-polarised) on 16 vCPUs (AMD EPYC), summing to 10 min.", "r²SCAN relaxation, 4 runs: from 14 s (10 atoms, 240 k-points, 6 steps) to 73 s (20 atoms, 320 k-points, 5 steps) on 16 vCPUs (AMD EPYC), summing to 2.2 min.", "r²SCAN single point with band energies (10 atoms, 300 k-points, bands at 424 k-points): 20 s on 16 vCPUs (AMD EPYC).", "Together these used 3.4 vCPU-hours."]}}